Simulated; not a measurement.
{"material": "P-6m2 LiPd(10-10) on Fm-3m TbAs(100)", "family": "joints between two conductors", "design": {"substrate": "TbAs", "film": "LiPd", "fit": 1}, "method": "One abrupt interface between two stoichiometric slabs in vacuum, at 0 K, with the film strained to the substrate. Indices are on the axes of each space group's standard setting. Each crystal was relaxed beforehand in r²SCAN+rVV10 in VASP. The learned potential PET-MAD ranked its faces and endings, and with D3 chose the arrangement, and but for magnetic metals and some other magnets set the film's thinning and inner displacements and each slab's far face, which DFT holds as they are. r²SCAN+rVV10 in our DFT code (PAW, 480 eV, dipole correction) relaxed up to 6 Å on each side of the interface, and the same atoms of each slab alone, for up to three pairs of endings. The values are those of the pair with the highest work of separation less the cost of its two cuts, which is the potential's less what the bare slabs gain in DFT. That pair's bare film is then compared, by its shape, with a table, made once beforehand, of the substrates that this library's calculations relaxed for the same cut of its face. Here the most like of them lies clearly above the lowest in a cell that tiles this one, of those with no more paired anions. So the film is also started from that lowest slab, strained to fit, and relaxed and run in the same way as the search's. It ends 0.36 J/m² lower, so the work of separation, the film's bare levels and the contact potential are that film's.", "check_against_measurements": {"summary": "The works were compared with published values for 30 pairs. The 6 pairs of solid elements, whose values rest on estimated surface energies, were 0.27 J/m² off (root mean square), but the 24 of a metal on a carbide, nitride or boride, mostly measured as liquid drops and then raised by 28% (the median by which the solid metals' calculated surface energies exceed their liquids' measured surface tensions), were 1.3 J/m² too high on average, and their differences hardly beat predicting none (1.15 against 1.26 J/m²). The work functions of 41 faces, nearly all of elements, were 0.31 eV off, and 0.11 eV too low on average. Works between other compounds, and the distance, are unchecked. About a fifth of the library was added after this comparison: most of its magnets, ordered alloys and semimetals, every crystal of over 24 atoms, and those with Pr, Nd or a noble gas.", "properties": {"work of separation": {"bar": "missed, with an error in a change of 1.18 J/m², against a bar of 0.45 and 1.44 for predicting no change", "least_change_taken_as_resolved": "1.45 J/m²"}, "contact potential": {"bar": "missed, with an error in a change of 0.41 eV, against a bar of 0.30 and 0.82 for predicting no change", "least_change_taken_as_resolved": "0.45 eV"}}}, "known_limit": "Where our DFT code holds a lanthanide's 4f shell in the core, it uses pslibrary's PAW files with an added f projector. That projector was set by agreement with VASP, so a repeat in VASP isn't wholly independent.", "warnings": ["The 4f electrons of Tb are held in the core, as for a trivalent atom, by pslibrary's PAW files with an added f projector that was set by agreement with VASP.", "Nothing tests how far the two crystals would react in time, or whether this interface could be grown. Other faces, endings or oxygen contents can give very different values."], "caution": "Some of these results are doubtful; see the notes after them.", "substrate": {"formula": "TbAs", "space_group": "Fm-3m", "lattice_lengths_A": [5.824, 5.824, 5.824], "face": "(100)", "cells_in_the_ending": 1, "outer_planes_before_relaxing": "TbAs, TbAs at 2.9 Å", "on_the_relaxed_bare_face": "each element's outermost atom lies at a depth of 0.0 Å for As and 0.1 Å for Tb", "bare_work_function_eV": 3.99}, "film": {"formula": "LiPd", "space_group": "P-6m2", "lattice_lengths_A": [2.76, 2.76, 4.127], "face": "(10-10)", "cells_in_the_ending": 1, "outer_planes_before_relaxing": "Pd, Li at 0.8 Å, Pd at 2.4 Å", "on_the_relaxed_bare_face": "each element's outermost atom lies at a depth of 0.0 Å for Li and 1.0 Å for Pd", "note": "The lattice lengths are the unstrained crystal's, and the bare levels the strained film's.", "bare_work_function_eV": 3.16}, "fit": "3 cells of LiPd(10-10) on 2 of TbAs(100), with [0001] along [011], in 33.9 Å² and 46 atoms; the film is strained by −0.2% and −0.5% in the plane and +0.5% along its normal", "values": {"work_of_separation_J_per_m2": 1.89, "shortest_distance_across_A": 2.42, "contact_potential_eV": -0.82}, "standard_errors": {}, "definitions": {"work_of_separation_J_per_m2": "The energy to part the interface into two relaxed slabs, with the film still strained.", "shortest_distance_across_A": "The shortest distance between an atom of the substrate and one of the film.", "contact_potential_eV": "The film's work function less the substrate's, on the bare faces that join."}, "search": ["the learned potential PET-MAD, with D3's dispersion, relaxed 32 placings, and has a work of separation of 2.34 J/m² for this one, against its own bare slabs", "TbAs ends, before relaxing and in one cell of its face, in TbAs, TbAs at 2.9 Å", "LiPd ends, before relaxing and in one cell of its face, in Pd, Li at 0.8 Å, Pd at 2.4 Å", "the potential has no spin, and was given Y in place of Tb"], "other_endings": [], "bonding": "shortest distance across 2.42 Å (Pd–As, the film's atom first); contacts within 1.17 times their covalent radii and 0.7 Å of both atoms' shortest: Pd–As 8.8 per nm² at 2.42–2.55 Å, Pd–Tb 11.8 per nm² at 3.12–3.15 Å, Li–Tb 11.8 per nm² at 3.21–3.57 Å", "structure": {"cell_A": [[4.118, 0.0, 0.0], [0.0, 8.236, 0.0], [0.0, 0.0, 34.56]], "symbols": "Tb As Tb As Tb As Tb As Tb As Tb As Tb As Tb As Li Pd Li Pd Li Pd Li Pd Li Pd Li Pd Li Pd Li Pd Li Pd Li Pd Li Pd Li Pd Li Pd Li Pd Li Pd", "substrate_atoms": 16, "positions_from_the_learned_potential_A": [[2.06, 2.06, 6.7], [4.12, 0.0, 6.56], [4.12, 0.0, 9.49], [2.06, 2.06, 9.52], [2.06, 2.06, 12.37], [4.12, 4.13, 12.39], [0.0, 0.03, 15.26], [2.06, 2.06, 15.16], [2.06, 6.18, 6.7], [4.12, 4.12, 6.56], [4.12, 4.12, 9.49], [2.06, 6.18, 9.52], [2.06, 6.18, 12.43], [4.12, 8.23, 12.39], [0.0, 4.09, 15.26], [2.06, 6.18, 15.38], [4.08, 6.16, 28.0], [2.02, 4.79, 27.04], [4.08, 4.79, 25.52], [2.02, 6.16, 24.67], [4.07, 6.16, 23.1], [2.02, 4.79, 22.29], [4.08, 4.81, 20.68], [2.02, 6.16, 19.89], [4.09, 3.38, 18.38], [2.05, 4.75, 17.51], [4.08, 0.67, 28.0], [2.02, 7.53, 27.04], [4.08, 7.54, 25.52], [2.02, 0.67, 24.67], [4.07, 0.67, 23.1], [2.02, 7.53, 22.29], [4.08, 7.51, 20.69], [2.03, 0.67, 19.91], [4.1, 6.17, 18.11], [2.04, 7.58, 17.51], [4.08, 3.41, 28.0], [2.02, 2.04, 27.04], [4.08, 2.05, 25.52], [2.02, 3.42, 24.67], [4.07, 3.42, 23.1], [2.02, 2.04, 22.29], [4.08, 2.04, 20.74], [2.02, 3.42, 19.91], [4.09, 0.72, 18.38], [2.03, 2.05, 17.55]], "relaxed_positions_A": [[2.06, 2.06, 6.7], [4.12, 0.0, 6.56], [4.12, 0.0, 9.49], [2.06, 2.06, 9.52], [2.06, 2.06, 12.38], [4.12, 4.13, 12.4], [-0.0, 0.02, 15.25], [2.06, 2.06, 15.23], [2.06, 6.18, 6.7], [4.12, 4.12, 6.56], [4.12, 4.12, 9.49], [2.06, 6.18, 9.52], [2.06, 6.18, 12.41], [4.12, 8.23, 12.4], [-0.0, 4.09, 15.24], [2.06, 6.17, 15.39], [4.09, 6.16, 28.07], [2.03, 4.79, 27.11], [4.09, 4.79, 25.59], [2.03, 6.16, 24.74], [4.09, 6.16, 23.17], [2.03, 4.79, 22.34], [4.09, 4.81, 20.72], [2.03, 6.16, 19.93], [4.09, 3.38, 18.38], [2.04, 4.75, 17.51], [4.09, 0.67, 28.07], [2.03, 7.53, 27.11], [4.09, 7.54, 25.59], [2.03, 0.67, 24.74], [4.09, 0.67, 23.17], [2.03, 7.53, 22.34], [4.09, 7.51, 20.72], [2.03, 0.66, 19.96], [4.1, 6.16, 18.14], [2.04, 7.57, 17.52], [4.09, 3.41, 28.07], [2.03, 2.04, 27.11], [4.09, 2.05, 25.59], [2.03, 3.41, 24.74], [4.09, 3.41, 23.17], [2.03, 2.04, 22.34], [4.09, 2.04, 20.76], [2.03, 3.42, 19.96], [4.09, 0.71, 18.38], [2.03, 2.04, 17.65]], "largest_force_eV_per_A": 0.011}, "notes_on_the_results": {"warnings": ["TbAs has few states at its Fermi level, which its faces, strain or doping can therefore move, and it's calculated without spin–orbit coupling.", "Alone, the slab of LiPd has rearranged, moving an atom of Li by 2.3 Å. Its bare levels are that slab's, and the work is measured against it.", "The joined cell is the search's own, and wasn't started again from the lower bare film, so it may not be the lowest. A lower one would have a higher work, and could have another line-up and dipole.", "The comparison with measurements had each search's own bare slabs and joined cell, so it doesn't test a work that is found this way."]}, "run_times": ["structure search with the learned potential PET-MAD and D3 (46 atoms): 55 s on 16 vCPUs (Intel Xeon).", "r²SCAN+rVV10 relaxation of a slab in our DFT code, 3 runs (16 to 46 atoms): 12 to 86 s each on 16 vCPUs (AMD EPYC).", "r²SCAN+rVV10 single point of a slab in our DFT code, 3 runs (16 to 46 atoms): 30 to 246 s each on 16 vCPUs (AMD EPYC).", "r²SCAN+rVV10 relaxation of the film that starts from the table's slab in our DFT code (30 atoms): 69 s on 16 vCPUs (Intel Xeon).", "r²SCAN+rVV10 single point of the film that starts from the table's slab in our DFT code (30 atoms): 93 s on 16 vCPUs (Intel Xeon)."]}